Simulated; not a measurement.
{"formula": "ZnIr2S4", "space_group": "Fd-3m", "property": "surface energy and band edges", "of": {"face": "(1 0 0)", "terminations": ["2 S, with 2 Ir at 0.13 Å beneath it as cut", "Zn, with 2 S at 1.12 Å beneath it as cut"]}, "method": {"name": "r²SCAN on a slab", "program": "dft"}, "notes": ["The cut breaks 8.0 Ir–S (2.37 Å) and 4.0 Zn–S (2.39 Å) bonds per nm², for the two new faces together.", "The slab's two sides differ, so its energy and stress are their means, and any pair of numbers is in the order of the terminations.", "The slab is bare and stoichiometric. A learned potential (PET-OMat) chose its cut.", "The values leave out spin–orbit coupling.", "The remaining notes are on the crystal's structure and ground state.", "The gap in r²SCAN is typically 20 to 30% too narrow, by our tests."], "caution": "Some of these results are doubtful; see the notes after them.", "values": {"mean_surface_energy_J_per_m2": null, "ionisation_energy_eV": null, "electron_affinity_eV": null}, "structure": {"origin_choice": 2, "cell": {"a": 9.996}, "sites": [["Zn", "8a", 0.125, 0.125, 0.125], ["Ir", "16d", 0.5, 0.5, 0.5], ["S", "32e", 0.2633, 0.2633, 0.2633]], "relaxed_in": "r²SCAN", "starting_structure": "a calculated one from the Open Quantum Materials Database", "slab": {"atoms": 70, "thickness_A": 25.0, "surface_cell": {"a": 7.07, "b": 7.07, "gamma": 90.0}}}, "ground_state": {"method": "r²SCAN", "program": "dft", "energy_above_hull_meV_per_atom": 3, "magnetic_order": "none"}, "notes_on_the_results": {"notes": ["As cut, the slab has an electric field inside, from a polar cut or from charge that passes between its sides, and it wasn't relaxed. Another termination of this face needn't have one. Such a field tilts a slab's levels, and makes its energy depend on its thickness. So its figures are unreliable, and none is given as a value."], "on_the_method": {"known_error": "None applies, since it gives no value."}}, "run_times": {"this_property": ["The learned potential PET-OMat, first guess at the structure, which DFT may not use (14 atoms): 10 s on 4 vCPUs (AMD EPYC).", "The learned potential PET-OMat, screening and relaxations of candidate slabs, 3 runs (at most 128 atoms): from 2.3 min (1 face) to 8.4 min (7 faces) on 16 vCPUs (AMD EPYC), summing to 13 min.", "r²SCAN single point, 14 runs (cell with vacuum): from 10 s (56 atoms, 6 k-points) to 4.4 min (140 atoms, 8 k-points) on 16 vCPUs, summing to 21 min.", "r²SCAN single point, 11 runs: from 14 s (14 atoms, 45 k-points) to 4.7 min (14 atoms, 912 k-points) on 4 vCPUs (Intel Xeon), summing to 17 min.", "r²SCAN relaxation in a fixed cell, 7 runs (cell with vacuum): from 30 s (42 atoms, 24 k-points, 6 steps) to 4.9 min (140 atoms, 8 k-points, 6 steps) on 16 vCPUs, summing to 10 min.", "r²SCAN single point with band energies, 3 runs (bands at 14 k-points, cell with vacuum): from 1.8 min (84 atoms, 12 k-points) to 8.9 min (140 atoms, 8 k-points) on 16 vCPUs (Intel Xeon), summing to 14 min.", "r²SCAN single point with band energies, 2 runs (14 atoms, bands at 1 k-point): 10 s (4×4×4 k-mesh) and 10 s (3×3×3 k-mesh) on 4 vCPUs (Intel Xeon).", "HSE06 single point with band energies (14 atoms, 4×4×4 k-mesh, bands at 1 k-point): 28 s on 16 vCPUs (AMD EPYC).", "HSE06 single point, 3 runs (cell with vacuum): from 71 s (42 atoms, 9 k-points) to 11 min (84 atoms, 6 k-points) on 16 vCPUs, summing to 14 min.", "Together these used 21 vCPU-hours.", "These runs were for 5 cuts of its faces together."]}}